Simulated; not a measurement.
{"formula": "DyAgSe2", "space_group": "I4_1md", "property": "surface energy and band edges", "of": {"face": "(2 1 1)", "terminations": ["half a plane of Ag, with AgSe at 0.59 Å beneath it as cut", "half a plane of Ag, with Se at 0.14 Å beneath it as cut"]}, "method": {"name": "r²SCAN on a slab", "program": "our DFT code"}, "notes": ["The cut leaves half of one plane on each side, and a face that ends in a whole plane can have very different values.", "The cut breaks 8.2 Ag–Se (2.84 to 2.91 Å) and 7.5 Dy–Se (2.83 to 2.84 Å) bonds per nm², for the two new faces together.", "The slab's two sides differ, so its energy and stress are their means, and any pair of numbers is in the order of the terminations.", "The slab is bare and stoichiometric. A learned potential (PET-OMat) chose its cut.", "The remaining notes are on the crystal's structure and ground state.", "A real form can lie above another if it is made at high pressure or temperature. DFT can also misrank two forms, as r²SCAN puts rutile above anatase, and hcp Co above bcc.", "Dy is calculated as trivalent, with its 4f electrons held in the core, so their moment and levels are left out. Its PAW file is pslibrary's, regenerated with an added f projector that was set by agreement with VASP.", "r²SCAN puts Cu's and Ag's filled d levels too high, so such a compound's gap is typically 0.6 to 1.1 eV too narrow, and can close."], "caution": "Some of these results are doubtful; see the notes after them.", "structure": {"cell": {"a": 5.655, "c": 12.314}, "sites": [["Ag", "4a", 0, 0, 0], ["Dy", "4a", 0, 0, 0.4644], ["Se", "4a", 0, 0, 0.2303], ["Se", "4a", 0, 0, 0.6951]], "relaxed_in": "r²SCAN", "starting_structure": "a calculated one from the Materials Project", "slab": {"atoms": 128, "thickness_A": 19.8, "surface_cell": {"a": 10.86, "b": 14.68, "gamma": 94.3}}}, "values": {"mean_surface_energy_J_per_m2": null, "ionisation_energy_eV": null, "electron_affinity_eV": null}, "ground_state": {"method": "r²SCAN", "program": "our DFT code", "energy_above_hull_meV_per_atom": 37, "magnetic_order_without_4f_moments": "none"}, "notes_on_the_results": {"notes": ["As cut, the slab has an electric field inside, from a polar cut or from charge that passes between its sides, and it wasn't relaxed. Another termination of this face needn't have one. Such a field tilts a slab's levels, and makes its energy depend on its thickness. So its figures are unreliable, and none is given as a value.", "The remaining notes are on the crystal's structure and ground state.", "The crystal lies 37 meV per atom above another structure of this formula, one built by analogy with a form of DyAgTe₂, in space group P-42_1m."], "on_the_method": {"known_error": "None applies, since it gives no value."}}, "run_times": {"this_property": ["The learned potential PET-OMat, first guess at the structure, which DFT may not use (8 atoms): 11 s on 4 vCPUs (AMD EPYC).", "The learned potential PET-OMat, screening and relaxations of candidate slabs, 5 runs (at most 128 atoms): from 53 s (1 face) to 7.2 min (13 faces) on 16 vCPUs, summing to 16 min.", "Our DFT code, r²SCAN single point, 16 runs: from 14 s (32 atoms, 16 k-points, cell with vacuum) to 13 min (48 atoms, 50 k-points, cell with vacuum) on 16 vCPUs, summing to 71 min.", "Our DFT code, r²SCAN single point, 10 runs: from 19 s (8 atoms, 80 k-points) to 4.9 min (8 atoms, 1,000 k-points) on 4 vCPUs (Intel Xeon), summing to 11 min.", "Our DFT code, r²SCAN relaxation in a fixed cell, 2 runs (6 k-points, cell with vacuum): 39 s (32 atoms, 6 steps) and 46 s (48 atoms, 8 steps) on 16 vCPUs.", "Our DFT code, r²SCAN single point with band energies (48 atoms, 8 k-points, bands at 18 k-points, cell with vacuum): 80 s on 16 vCPUs (AMD EPYC).", "Our DFT code, r²SCAN single point with band energies, 2 runs (8 atoms, bands at 1 k-point): 10 s (32 k-points) and 11 s (75 k-points) on 4 vCPUs (Intel Xeon).", "Our DFT code, HSE06 single point with band energies (8 atoms, 75 k-points, bands at 2 k-points): 45 s on 16 vCPUs (AMD EPYC).", "Our DFT code, HSE06 single point (32 atoms, 3 k-points, cell with vacuum): 6.8 min on 16 vCPUs (AMD EPYC).", "Together these used 27 vCPU-hours.", "These runs were for 8 cuts of its faces together."]}}